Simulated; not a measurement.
{"formula": "MgCoF4", "space_group": "I4_1md", "property": "refractive index and optical absorption", "method": {"name": "r²SCAN+U by independent particles, moved to HSE06's gap, without excitons, local fields, phonons or spin–orbit coupling", "program": "dft", "known_error": "We have no test on magnets, and in our tests on 54 other crystals with direct gaps over 1.2 eV, it missed the refractive index measured below the gap by 3% on average."}, "notes": ["In a magnet one shift for all transitions is crude, and those within an ion's own shell, which colour many such crystals, are missing.", "The onsets share the error of HSE06's gap. In our tests on 44 magnetic insulators of 3d metals, HSE06 missed the measured gap, mostly an edge of absorption, by 0.7 eV on average, and was usually too wide.", "Coordinates of k are in the reciprocal axes of the conventional cell.", "The remaining notes are on the crystal's structure and ground state.", "In our tests on five chlorides and bromides, the gap in r²SCAN with a U was up to 1.5 eV too narrow. We have tested no fluoride, whose gap may be several eV too narrow.", "r²SCAN+U can choose the wrong magnetic order, or give one to a crystal that really has none."], "values": {"refractive_index_at_long_wavelengths": 1.46, "electronic_permittivity": 2.13, "refractive_index_at_589_nm": 1.47, "refractive_index_at_589_nm_by_polarisation": {"across c": 1.46, "along c": 1.48}, "birefringence_at_long_wavelengths": 0.018, "birefringence_at_589_nm": 0.018, "abbe_number": 87, "onset_of_direct_absorption_at_1_per_μm_eV": 6.43, "onset_above_band_gap_eV": 1.24, "onset_of_direct_absorption_at_10_per_μm_eV": 8.0, "direct_absorption_at_589_nm_per_μm": 0, "efficiency_of_an_ideal_solar_cell_0.5_μm_thick_by_direct_absorption_percent": 0.0}, "structure": {"cell": {"a": 6.591, "c": 6.232}, "sites": [["Mg", "4a", 0, 0, 0], ["Co", "4a", 0, 0, 0.4971], ["F", "8b", 0, 0.1953, 0.7554], ["F", "8b", 0, 0.1979, 0.2411]], "relaxed_in": "r²SCAN+U (U = 2.3 eV on Co)", "starting_structure": "a calculated one from the Alexandria database"}, "ground_state": {"method": "r²SCAN+U", "program": "dft", "energy_above_hull_meV_per_atom": 2, "magnetic_order": "antiferromagnetic"}, "notes_on_the_results": {"notes": ["Every transition is moved up by 1.19 eV, which makes the least direct gap 5.23 eV, as in HSE06. The band gap in HSE06 is 5.19 eV, and without phonons nothing is absorbed between the two.", "The transition across r²SCAN+U's least direct gap, at the zone-boundary point k = (1, 0, 0), is forbidden or nearly so: its Kane energy 2|p|²/m is under 0.01 eV. No transition at that point up to 3.0 eV higher has a mean Kane energy of 1 eV.", "Direct absorption that is under 1 per μm, but can still matter in a thick piece, begins at the least direct gap of 5.23 eV.", "Some polarisation reaches 1 per μm at 6.40 eV, and at 6.52 eV all of them do, a spread of 0.12 eV. By axis, it is first reached at 6.40 eV across c and 6.52 eV along c.", "Up to 12 eV, the mean ε₂, smoothed, has peaks of 0.69 at 8.2 eV and 1.5 at 10.2 eV."]}, "run_times": {"this_property": ["HSE06 single point (12 atoms, 32 k-points, spin-polarised): 22 s on 16 vCPUs (AMD EPYC).", "r²SCAN+U single point with independent-particle optics, 2 runs (12 atoms, 256 k-points, spin-polarised): 88 s (1 k-point for the optics, 30 empty bands) and 9.3 min (42 empty bands) on 4 vCPUs (AMD EPYC).", "Together these used 49 vCPU-minutes."]}}